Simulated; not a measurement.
{"formula": "Li5CrBr2Cl6", "space_group": "Cmmm", "property": "band gap", "method": {"name": "HSE06, without phonons or spin–orbit coupling", "program": "dft", "known_error": "In our tests on 44 magnetic insulators of 3d metals, HSE06 missed the measured gap, mostly an edge of absorption, by 0.7 eV on average, and was usually too wide."}, "notes": ["Excitations within a partly filled d shell can absorb light far below this gap.", "Coordinates of k are in the reciprocal axes of the conventional cell.", "The remaining notes are on the crystal's structure and ground state.", "r²SCAN+U can choose the wrong magnetic order, or give one to a crystal that really has none."], "caution": "The crystal's structure or ground state is in some doubt; see the notes after the results.", "values": {"band_gap_eV": 3.57, "gap_type": "direct", "valence_top_at": "zone-boundary point k = (0, 1, 0)", "conduction_bottom_at": "zone-boundary point k = (0, 1, 0)", "least_direct_gap_eV": 3.57, "sizes_of_the_largest_moments_within_atomic_spheres_μB": {"Cr": 2.81}}, "structure": {"cell": {"a": 7.479, "b": 10.196, "c": 7.362}, "sites": [["Li", "2a", 0, 0, 0], ["Li", "8m", 0.25, 0.25, 0.2236], ["Cr", "2d", 0, 0, 0.5], ["Br", "4j", 0, 0.2462, 0.5], ["Cl", "4i", 0, 0.249, 0], ["Cl", "8o", 0.2215, 0, 0.2684]], "relaxed_in": "r²SCAN+U (U = 1 eV on Cr)", "starting_structure": "a calculated one, made by putting other elements into a structure from the Materials Project or the Crystallography Open Database and relaxing it with the learned potential PET-OMat"}, "ground_state": {"method": "r²SCAN+U", "program": "dft", "energy_above_hull_meV_per_atom": 12, "band_gap_eV": 2.56, "magnetic_order": "ferromagnetic", "kind_of_order_is_decided_in_this_method": false}, "notes_on_the_results": {"notes": ["Both edges belong to the majority spin.", "The remaining notes are on the crystal's structure and ground state.", "The magnetic order is undecided, since the lowest states are too close to rank with confidence."]}, "run_times": {"this_property": ["HSE06 single point with band energies (14 atoms, 36 k-points, bands at 4 k-points, spin-polarised): 41 s on 16 vCPUs (Intel Xeon)."]}}